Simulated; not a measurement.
{"formula": "NiV3S6", "space_group": "P-1", "property": "relaxed structure and formation energy", "method": {"name": "r²SCAN", "program": "dft", "known_error": "On magnetic metals in our tests, it missed measured formation enthalpies by 0.08 eV per atom and volumes by 2% on average. Its competing phases and elements may have used any of our builds. Put on one zero, their energies agreed within 0.13 meV per atom in nine of ten, but about one magnetic run in fifty ended in another state."}, "notes": ["The hull is built from a list of measured and predicted phases of these elements, in the same method. Most of those were relaxed by a learned potential and then loosely by DFT, which in a few left the potential's cell as it was.", "In our tests the cohesive energies of 22 transition metals missed by 0.4 eV per atom on average, and a compound carries its elements' errors in proportion.", "The states at the Fermi level are averaged over about 0.1 eV.", "A label such as V1 counts that element's sites, in the structure's order.", "Through its 6 S, Ni shares faces with 2 V, and corners with 12 V. Through its 6 S, V1 shares edges with 6 V, and corners with 6 Ni. Through its 6 S, V2 shares a face with 1 Ni, edges with 6 V, and corners with 3 Ni.", "The formation energy is relative to ferromagnetic fcc Ni, bcc V and orthorhombic S₈.", "Without a U, r²SCAN can turn an insulating sulfide or selenide with moments into a metal, as r²SCAN did GaV₄S₈ in our tests, though most such metals had no gap in HSE06 either.", "r²SCAN can give a metal moments that are too large, or that the real one lacks, and can choose the wrong order."], "caution": "Some of these results are doubtful; see the notes after them.", "structure": {"cell": {"a": 5.797, "b": 5.869, "c": 6.48, "alpha": 90.57, "beta": 115.53, "gamma": 119.19}, "sites": [["Ni", "1a", 0, 0, 0], ["V", "1g", 0, 0.5, 0.5], ["V", "2i", 0.3727, 0.1993, 0.5261], ["S", "2i", 0.1487, 0.9117, 0.7351], ["S", "2i", 0.164, 0.7558, 0.2517], ["S", "2i", 0.4985, 0.4074, 0.2431]], "relaxed_in": "r²SCAN", "before_relaxation": {"source": "a calculated one from the Materials Project", "space_group": "R-3", "cell": {"a": 5.622, "c": 17.19}, "sites": [["Ni", "3a", 0, 0, 0], ["V", "3b", 0, 0, 0.5], ["V", "6c", 0, 0, 0.1705], ["S", "18f", 0.0012, 0.3369, 0.2511]]}}, "values": {"formation_energy_eV_per_atom": -1.009, "energy_above_hull_meV_per_atom": 36, "cohesive_energy_eV_per_atom": 4.65, "band_gap_eV": 0.0, "states_at_fermi_level_per_eV_per_atom": 0.47, "unenhanced_sommerfeld_coefficient_mJ_per_K2_per_mol_of_atoms": 1.1, "density_g_per_cm3": 4.02, "volume_Å3_per_atom": 16.68, "magnetic_order": "ferrimagnetic", "kind_of_order_is_decided_in_this_method": true, "net_moment_μB_per_formula_unit": 3.0, "dimensions_of_bonding": 3, "is_polar": false, "nearest_neighbours_Å": {"V–S": 2.31, "Ni–S": 2.38}, "neighbours": {"Ni": "6 S (4 at 2.38 and 2 at 2.41 Å) and 2 V at 2.96 Å [NiS₆ octahedron, angles 87 to 93°]", "V1": "6 S (2 at 2.38, 2 at 2.39 and 2 at 2.41 Å) [VS₆ octahedron]", "V2": "6 S at 2.31 to 2.53 Å and 1 Ni at 2.96 Å [VS₆ octahedron, angles 82 to 96°]", "S1": "1 Ni at 2.38 Å and 3 V (1 at 2.38, 1 at 2.41 and 1 at 2.46 Å)", "S2": "3 V (1 at 2.31, 1 at 2.39 and 1 at 2.53 Å) and 1 Ni at 2.38 Å", "S3": "3 V (1 at 2.33, 1 at 2.39 and 1 at 2.41 Å) and 1 Ni at 2.41 Å"}, "shortest_distances_of_other_pairs_Å": {"V–V": 3.18}, "lowest_mixture_of_other_formulas": [{"formula": "V5S8", "space_group": "C2/m", "share_of_atoms": 0.65, "formation_energy_eV_per_atom": -1.2, "structure_is_from": "the Materials Project"}, {"formula": "Ni3S4", "space_group": "Fd-3m", "share_of_atoms": 0.233, "formation_energy_eV_per_atom": -0.484, "structure_is_from": "the Materials Project"}, {"formula": "V3S4", "space_group": "C2/m", "share_of_atoms": 0.117, "formation_energy_eV_per_atom": -1.304, "structure_is_from": "the Materials Project"}], "energy_above_that_mixture_meV_per_atom": 36}, "notes_on_the_results": {"notes": ["A learned potential took the relaxation's first steps, and DFT finished it. Its relaxation looked for no distortion of lower symmetry, except any that an order of spins or orbitals brings. A separate calculation of its harmonic phonons, in the same method, gave an imaginary mode. That may mean that the crystal would distort at 0 K, but in a metal or a magnet it can also be only an error of that calculation. These values are for the structure as given.", "The crystal's relaxation began in space group R-3 with 10 atoms in the primitive cell, and didn't keep that symmetry.", "Another structure of this formula, one from the Materials Project in space group R-3, lies 7 meV per atom above the crystal.", "Against the structure on which the magnetic orders were first compared, the lowest one's relaxation strains the crystal by up to 2.7% and shifts atoms by up to 0.14 Å."]}, "run_times": {"relaxation_and_ground_state": ["r²SCAN single point (10 atoms, 4×4×4 k-mesh, spin-polarised): 2.4 min on 4 vCPUs (AMD EPYC).", "r²SCAN relaxation, 7 runs (spin-polarised): from 15 s (10 atoms, 245 k-points, 6 steps) to 2.6 min (20 atoms, 140 k-points, 13 steps) on 16 vCPUs (AMD EPYC), summing to 9.8 min.", "r²SCAN single point (10 atoms, 320 k-points, light settings): 8 s on 4 vCPUs (AMD EPYC).", "r²SCAN single point, 23 runs (spin-polarised): from 8 s (10 atoms, 320 k-points, light settings) to 92 s (20 atoms, 324 k-points) on 16 vCPUs, summing to 10 min.", "r²SCAN single point with band energies, 3 runs (10 atoms, 616 k-points, spin-polarised): from 33 s (bands at 30 k-points) to 48 s (bands at 694 k-points) on 16 vCPUs (AMD EPYC), summing to 2.0 min.", "Together these used 6.0 vCPU-hours."]}}